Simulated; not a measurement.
{"material": "amorphous HfO₂", "defect": "interstitial Ca", "method": "These results are calculated by density functional theory, in the hybrid HSE06 unless a key names another functional. The film is modelled by 6 periodic cells, with no surface, which were chosen from 12 for a low energy and a wide gap. First the learned potential PET-MAD-S 1.6 quenched them from the melt at about 70 K/ps, with springs to keep hot anions from pairing. r²SCAN then aged each by keeping whichever of over 100 local disturbances lowered it, and r²SCAN+rVV10 relaxed it to zero stress. Plain r²SCAN then relaxed its atoms once more. Each site is a random hollow of a cell. The film only relaxes about the defect, and isn't melted or annealed with it, so an impurity that was there during growth may be bonded otherwise. The search can move the defect by a bond or more, and to another place at each charge. Our plane-wave PAW DFT code relaxed each charge at fixed volume and spin, first in r²SCAN (500 eV) from distorted starts and from the neighbouring charges' structures, and then in HSE06 (450 eV) from the best of those, at Γ. Spin–orbit coupling and zero-point motion are left out. Charged cells have Kumagai and Oba's correction, and vertical levels that of Gake et al., both in our own code, with the film's dielectric constants from perturbation theory in r²SCAN, at Γ in one to three of its cells.", "known_error": "In our tests, mostly on vacancies, H and main-group guests in oxides and nitrides, a site's thermodynamic level in HSE06 moved by 0.05 eV in VASP at the same structures (root mean square), by 0.2 in a cell four times as large, and by 0.2 with 60% more starts, which moved a mean of six sites by 0.1. Most hardly moved, and a few by 1 eV or more. Those starts moved HSE06's vertical levels by 0.4 eV, and formation energies in both HSE06 and r²SCAN by 0.2, apart from two sites in Si₃N₄. Where we compared them, HSE06's gaps of such cells lay from about 1.5 eV under measured ones (SiO₂ and AlN) to about 1 over (Nb₂O₅), so whether a level near an edge is in a real film's gap isn't settled.", "check_against_measurements": "In HSE06, eleven vertical levels in amorphous oxides were 0.9 eV from measured absorption, photoemission and detrapping energies (root mean square), which misses our bar of 0.6, though an absorption also has the attraction that these leave out. The error in a change was 1.2 eV, against 2.1 for predicting none. HSE06's thermodynamic levels in two silicate glasses failed against redox potentials in melts: under 80% of pairs were in order, and changes were worse than predicting none. A melt compensates each charge and these cells don't, and the errors follow the defect's charge, by about 1 eV for each unit.", "definitions": "A level is the Fermi level at which two relaxed charges are equal in energy, whatever barrier lies between them. A vertical level keeps the atoms of its first charge, and has no attraction between electron and hole. Each method's edges are its own highest filled and lowest empty levels of the same cell with nothing added. They can be tail states, and they and the film's own traps can lie on the miscoordinated atoms that a fast quench leaves. U is the level at which a charge gains an electron less that at which it loses one. It is given only at sites where every carrier is on or beside the defect, and the spin on the Ca changes in both steps with no bond between anions made or broken, so its mean needn't be the difference of the mean levels. A carrier counts as spread if under about half of it lies in a sphere of 15 atoms' volume. So small a cell can't hold a shallow, hydrogen-like state. A state with no unpaired electron is spin-restricted. Each method has its own state of each charge, which is the lowest that it found, except that one with a spread carrier has to be 0.7 eV lower to count, and one with a carrier trapped elsewhere 0.5 eV. Charges that weren't tried can be lower, as the film itself can trap further carriers. A bond is any contact within 0.45 Å of the covalent radii's sum that no third atom bridges at over 80°. Formation energies have the Fermi level at the method's own valence edge, and exchange atoms with fcc Ca. They leave out what the glass itself gained, where undoing the defect shows a gain. If the Ca held all the change, its formal valence would be the charge. An atom's spin or share is that in its Voronoi cell.", "charges_tried": ["+2", "+1", "0"], "site": "4 of 6", "place_angstrom": [3.67, 3.18, 7.02], "the_host_cells_atoms_by_number_of_bonds_in_r2scan": {"Hf": {"5": 1, "6": 12, "7": 23}, "O": {"2": 1, "3": 48, "4": 23}}, "structure_before_relaxing_made_from_the_r2scan_host": {"lattice_angstrom": [[10.731, 0.354, -0.204], [0.352, 11.184, -0.263], [-0.196, -0.263, 11.079]], "positions_angstrom": {"Hf1": [8.15, 4.39, 10.36], "Hf2": [6.52, 8.17, 0.96], "Hf3": [5.05, 9.75, 4.28], "Hf4": [5.68, 4.62, 1.51], "Hf5": [9.13, 2.59, 6.93], "Hf6": [9.93, 0.0, 9.22], "Hf7": [9.82, 0.9, 3.98], "Hf8": [9.76, 9.43, 1.29], "Hf9": [4.0, 7.22, 2.78], "Hf10": [4.37, 0.43, 7.4], "Hf11": [1.1, 4.89, 3.71], "Hf12": [6.21, 9.71, 9.57], "Hf13": [2.88, 9.16, 7.96], "Hf14": [6.88, 1.65, 9.15], "Hf15": [8.8, 4.62, 2.67], "Hf16": [0.75, 5.02, 8.54], "Hf17": [2.84, 2.95, 1.49], "Hf18": [4.22, 3.53, 9.6], "Hf19": [8.93, 1.56, 1.19], "Hf20": [5.09, 0.73, 1.25], "Hf21": [7.72, 10.66, 6.11], "Hf22": [0.79, 6.07, 0.69], "Hf23": [3.02, 6.62, 5.92], "Hf24": [1.5, 8.84, 3.81], "Hf25": [3.48, 6.77, 10.52], "Hf26": [1.32, 0.41, 6.57], "Hf27": [8.81, 7.66, 9.38], "Hf28": [3.44, 3.35, 5.3], "Hf29": [8.58, 8.11, 4.08], "Hf30": [6.67, 1.88, 3.67], "Hf31": [6.2, 4.93, 4.94], "Hf32": [9.03, 5.56, 6.01], "Hf33": [1.25, 0.03, 1.23], "Hf34": [10.7, 8.42, 6.75], "Hf35": [1.67, 1.64, 9.66], "Hf36": [5.88, 6.75, 8.15], "O37": [5.63, 9.95, 0.49], "O38": [5.1, 6.67, 1.01], "O39": [7.47, 6.11, 9.5], "O40": [10.81, 1.42, 2.28], "O41": [2.19, 3.48, 8.79], "O42": [7.95, 0.95, 5.09], "O43": [9.07, 11.05, 2.36], "O44": [10.54, 1.93, 5.62], "O45": [8.76, 2.49, 3.21], "O46": [7.03, 6.04, 6.59], "O47": [2.13, 6.72, 3.82], "O48": [0.91, 9.97, 7.49], "O49": [4.83, 2.74, 2.04], "O50": [7.5, 5.55, 1.09], "O51": [7.88, 6.13, 4.14], "O52": [3.53, 10.28, 5.97], "O53": [2.49, 0.38, 8.3], "O54": [5.38, 7.78, 9.98], "O55": [5.5, 0.1, 5.78], "O56": [1.67, 4.58, 1.75], "O57": [1.22, 2.21, 0.44], "O58": [6.34, -0.13, 8.14], "O59": [2.55, 7.16, 1.2], "O60": [5.06, 2.26, 8.2], "O61": [8.18, 8.28, 2.1], "O62": [4.12, 7.58, 7.42], "O63": [6.98, 1.55, 1.65], "O64": [10.22, 4.3, 7.11], "O65": [2.44, 3.2, 3.6], "O66": [2.91, 1.73, 6.24], "O67": [9.73, 9.28, 8.5], "O68": [1.78, 5.71, 10.11], "O69": [10.23, 11.03, 0.0], "O70": [3.05, 0.75, 1.72], "O71": [9.72, 6.76, 7.74], "O72": [7.91, 3.78, 5.74], "O73": [10.1, 5.19, 10.02], "O74": [3.5, 1.85, 10.62], "O75": [8.49, 0.78, 7.7], "O76": [9.36, 9.54, 5.64], "O77": [4.84, 5.41, 3.28], "O78": [4.58, 10.01, 8.48], "O79": [1.73, 8.3, 5.84], "O80": [1.09, 10.66, 4.57], "O81": [3.34, 9.27, 3.18], "O82": [6.86, 3.97, 3.11], "O83": [3.91, 4.5, 0.41], "O84": [5.89, 0.49, 10.49], "O85": [5.64, 8.46, 2.71], "O86": [1.08, 9.51, 1.84], "O87": [5.39, 2.95, 4.89], "O88": [10.1, 4.61, 4.29], "O89": [6.19, 3.38, 10.49], "O90": [7.15, 8.39, 8.21], "O91": [10.33, 7.99, -0.09], "O92": [2.65, 8.36, 9.71], "O93": [4.42, 7.64, 4.81], "O94": [6.98, 9.12, 4.89], "O95": [10.78, 1.75, 8.21], "O96": [1.06, -0.29, 10.27], "O97": [4.49, 5.06, 6.08], "O98": [8.91, 12.51, 9.95], "O99": [8.02, 9.16, -0.31], "O100": [4.52, 5.47, 9.13], "O101": [-0.42, 8.39, 3.39], "O102": [1.52, 6.6, 7.56], "O103": [5.43, 0.21, 3.24], "O104": [2.0, 4.79, 5.6], "O105": [8.94, 3.34, 11.97], "O106": [10.29, 6.02, 2.15], "O107": [8.04, 3.32, 8.59], "O108": [10.03, 7.14, 5.25], "Ca109": [3.67, 3.18, 7.02]}}, "gap_in_hse06_ev": 5.55, "gap_in_r2scan_ev": 4.42, "levels": [{"charges": "+2/+1", "above_valence_edge_in_hse06_ev": 4.5, "below_conduction_edge_in_hse06_ev": 1.05, "above_valence_edge_in_r2scan_ev": 3.66, "notes_on_hse06": ["Here a carrier lies mainly on the film's atoms beyond the defect's first neighbours at charge +1, in a trap that the film has anyway or that the defect made."]}, {"charges": "+1/0", "above_valence_edge_in_hse06_ev": 4.7, "below_conduction_edge_in_hse06_ev": 0.85, "above_valence_edge_in_r2scan_ev": 3.95, "notes_on_hse06": ["Here a carrier lies mainly on the film's atoms beyond the defect's first neighbours at charge +1 and 0, in a trap that the film has anyway or that the defect made."]}], "states_in_hse06": [{"charge": "+2", "unpaired_electrons": 0, "lowest_of_the_charges_tried_at_fermi_levels": "below 4.50 eV", "formation_energy_in_r2scan_ev": -7.9, "correction_included_in_hse06_ev": 0.73, "bonds_of_the_added_Ca": "O at 2.22, O at 2.30, O at 2.33, O at 2.40, O at 2.58, O at 2.75 Å", "unpaired_electrons_tried_in_either_method": [0], "starts": {"HSE06": 1, "r²SCAN": 8}, "largest_force_ev_per_angstrom": 0.012, "relaxed_positions_of_atoms_that_moved_over_0.15_angstrom": {"Hf2": [6.46, 8.31, 0.98], "Hf3": [5.03, 9.42, 4.54], "Hf11": [1.17, 4.81, 3.84], "Hf13": [2.79, 8.99, 8.31], "Hf16": [0.71, 5.17, 8.57], "Hf17": [2.72, 3.09, 1.38], "Hf20": [5.14, 0.92, 1.1], "Hf24": [1.48, 8.68, 3.65], "Hf25": [3.52, 6.65, 10.65], "Hf26": [1.46, 0.04, 6.36], "Hf28": [3.83, 1.74, 3.87], "Hf30": [6.88, 1.96, 3.67], "O37": [5.6, 10.1, 0.54], "O44": [10.58, 1.65, 5.75], "O49": [4.71, 2.82, 2.1], "O52": [3.56, 10.01, 6.19], "O53": [2.46, 0.95, 7.93], "O55": [5.46, -0.06, 5.76], "O62": [4.09, 7.62, 7.57], "O66": [3.02, 1.26, 5.59], "O67": [9.64, 9.35, 8.4], "O69": [10.37, 11.08, -0.05], "O70": [3.03, 0.9, 1.99], "O78": [4.31, 10.21, 8.72], "O79": [1.6, 8.28, 5.68], "O80": [1.17, 10.58, 4.3], "O81": [3.38, 9.2, 3.31], "O87": [5.29, 2.84, 4.82], "O92": [2.65, 8.32, 10.07], "O93": [4.5, 7.53, 4.93], "O94": [7.04, 8.99, 4.98], "O95": [10.56, 1.88, 8.51], "O96": [1.2, -0.28, 10.16], "O97": [4.58, 5.22, 6.33], "O102": [1.56, 6.91, 7.74], "O103": [5.36, 0.54, 3.23], "O104": [1.88, 4.94, 5.8], "Ca109": [3.24, 3.36, 6.58]}}, {"charge": "+1", "unpaired_electrons": 1, "carriers": "some trapped elsewhere in the film", "lowest_of_the_charges_tried_at_fermi_levels": "above 4.50 eV and below 4.70 eV", "formation_energy_in_r2scan_ev": -4.24, "correction_included_in_hse06_ev": 0.33, "bonds_of_the_added_Ca": "O at 2.21, O at 2.23, O at 2.27, O at 2.44, O at 2.53, O at 2.67 Å", "atoms_with_most_spin": [{"atom": "Hf28", "spin": 0.36, "from_the_added_atom_angstrom": 3.3, "bonds": "O at 2.02, O at 2.09, O at 2.10, O at 2.15, O at 2.27, O at 2.36, O at 2.76 Å"}, {"atom": "Hf3", "spin": 0.27, "from_the_added_atom_angstrom": 5.5, "bonds": "O at 2.09, O at 2.10, O at 2.10, O at 2.15, O at 2.17, O at 2.27, O at 2.66 Å"}], "other_minima": [{"uncorrected_energy_over_this_in_hse06_ev": 0.24, "unpaired_electrons": 1}, {"uncorrected_energy_over_this_in_hse06_ev": 0.42, "unpaired_electrons": 1}], "unpaired_electrons_tried_in_either_method": [1], "starts": {"HSE06": 3, "r²SCAN": 13}, "largest_force_ev_per_angstrom": 0.043, "relaxed_positions_of_atoms_that_moved_over_0.15_angstrom": {"Hf2": [6.44, 8.3, 0.98], "Hf3": [4.92, 9.64, 4.4], "Hf11": [1.23, 4.76, 3.87], "Hf13": [2.76, 9.09, 8.37], "Hf16": [0.72, 5.17, 8.58], "Hf18": [4.31, 3.49, 9.74], "Hf20": [5.17, 0.91, 1.11], "Hf23": [2.98, 6.75, 6.03], "Hf24": [1.42, 8.65, 3.66], "Hf25": [3.52, 6.65, 10.64], "Hf26": [1.48, 0.09, 6.35], "Hf28": [3.85, 1.58, 3.99], "Hf30": [6.88, 1.98, 3.65], "O44": [10.58, 1.68, 5.73], "O49": [4.74, 2.78, 2.16], "O52": [3.56, 10.06, 6.17], "O53": [2.43, 0.75, 8.08], "O62": [4.05, 7.68, 7.61], "O63": [7.01, 1.73, 1.58], "O65": [2.41, 3.04, 3.59], "O66": [3.0, 1.44, 5.82], "O70": [3.06, 0.84, 1.99], "O77": [4.94, 5.45, 3.4], "O78": [4.35, 10.2, 8.75], "O79": [1.57, 8.28, 5.69], "O80": [1.13, 10.55, 4.34], "O86": [1.04, 9.41, 1.72], "O92": [2.64, 8.32, 10.1], "O95": [10.58, 1.89, 8.52], "O96": [1.2, -0.34, 10.19], "O97": [4.68, 5.36, 6.38], "O101": [-0.55, 8.46, 3.34], "O102": [1.53, 6.92, 7.76], "O103": [5.46, 0.5, 3.2], "O104": [1.97, 4.97, 5.8], "Ca109": [3.41, 3.49, 6.61]}}, {"charge": "0", "unpaired_electrons": 0, "carriers": "some trapped elsewhere in the film", "lowest_of_the_charges_tried_at_fermi_levels": "above 4.70 eV", "formation_energy_in_r2scan_ev": -0.29, "bonds_of_the_added_Ca": "O at 2.16, O at 2.19, O at 2.23, O at 2.42, O at 2.50, O at 2.63 Å", "trapped_pairs": [{"what": "a pair of electrons", "mainly_on": [{"atom": "Hf28", "share": 0.28, "from_the_added_atom_angstrom": 3.3, "bonds": "O at 2.05, O at 2.06, O at 2.09, O at 2.23, O at 2.36, O at 2.43, O at 2.75 Å"}, {"atom": "Hf26", "share": 0.18, "from_the_added_atom_angstrom": 4.0, "bonds": "O at 2.03, O at 2.06, O at 2.09, O at 2.13, O at 2.15, O at 2.44 Å"}, {"atom": "Hf3", "share": 0.15, "from_the_added_atom_angstrom": 5.6, "bonds": "O at 2.10, O at 2.11, O at 2.12, O at 2.18, O at 2.20, O at 2.22, O at 2.60 Å"}]}], "other_minima": [{"uncorrected_energy_over_this_in_hse06_ev": 0.13, "unpaired_electrons": 2}], "unpaired_electrons_tried_in_either_method": [0, 2], "starts": {"HSE06": 2, "r²SCAN": 21}, "largest_force_ev_per_angstrom": 0.043, "relaxed_positions_of_atoms_that_moved_over_0.15_angstrom": {"Hf2": [6.41, 8.3, 0.99], "Hf3": [4.84, 9.69, 4.39], "Hf4": [5.69, 4.68, 1.67], "Hf5": [9.3, 2.57, 6.97], "Hf11": [1.25, 4.74, 3.87], "Hf13": [2.77, 9.32, 8.36], "Hf18": [4.34, 3.5, 9.78], "Hf20": [5.15, 0.91, 1.12], "Hf23": [2.98, 6.78, 6.04], "Hf24": [1.37, 8.61, 3.66], "Hf26": [1.69, 0.13, 6.1], "Hf28": [3.79, 1.58, 4.06], "Hf30": [6.84, 1.99, 3.68], "O37": [5.62, 10.11, 0.52], "O44": [10.68, 1.73, 5.68], "O49": [4.74, 2.79, 2.17], "O52": [3.65, 10.04, 6.23], "O53": [2.38, 0.56, 8.07], "O62": [4.01, 7.73, 7.64], "O65": [2.37, 2.98, 3.58], "O66": [3.14, 1.59, 6.01], "O70": [3.05, 0.83, 1.94], "O77": [4.95, 5.48, 3.41], "O78": [4.41, 10.31, 8.83], "O79": [1.58, 8.27, 5.69], "O80": [0.94, 10.44, 4.37], "O81": [3.2, 9.16, 3.18], "O85": [5.52, 8.57, 2.72], "O86": [1.01, 9.41, 1.73], "O92": [2.61, 8.35, 10.02], "O95": [10.6, 1.9, 8.53], "O96": [1.22, -0.37, 10.19], "O97": [4.75, 5.46, 6.41], "O101": [-0.57, 8.33, 3.28], "O102": [1.49, 6.78, 7.69], "O103": [5.38, 0.51, 3.25], "O104": [2.08, 4.94, 5.73], "Ca109": [3.54, 3.61, 6.69]}}]}